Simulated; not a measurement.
{"material": "amorphous Si₀.₇Tm₀.₃O₁.₈₅ on GaN", "family": "amorphous insulators on GaN and silicon carbide", "design": {"channel": "GaN", "host": "Si", "guest": "Tm", "share": 0.3, "nitrogen": 0}, "what": "one periodic stack of amorphous Si₀.₇Tm₀.₃O₁.₈₅ and GaN(0001), with two interfaces", "formula": "Ga120Tm12H18N120O83Si28", "method": "Quenched from the melt with the learned potential PET-MAD, and partly relaxed in r²SCAN (our DFT code) with the channel's inner planes held. The barriers use this stack's line-up, HSE06 edges for the channel, and dielectric-dependent PBE0 edges for the vibrating glass. The channel is two mirrored halves, whose backs are capped with hydrogen and face each other across a gap.", "check_against_measurements": {"summary": "Barriers for holes were compared with 18 photoemission values from three groups, mostly of simple oxides on GaN. A change of insulator within one group's values was 0.63 eV off, against 1.03 eV for predicting no change, but among the metal oxides alone it was hardly better than predicting no change. Barriers for electrons failed the same check (1.6 eV off, no better than no change), and oxynitrides, the interface's own dipole and the other properties are unchecked.", "properties": {"barrier for holes": {"bar": "missed, with an error in a change of 0.63 eV, where 0.5 was allowed and predicting no change gives 1.03", "least_change_taken_as_resolved": "0.65 eV"}}, "failed": {"barrier for electrons": "an error in a change of 1.63 eV, against a bar of 0.50 and 1.60 for predicting no change"}}, "known_limit": "Against 12 measured cases on GaN and SiC, ten of this method's conduction edges were within about 0.8 eV, as often high as low. MgO's was about 3 eV too low, and that of an oxide of Al and Ti 1.5 eV too high. So a change in the barrier for electrons between insulators was no better than predicting none. Where our DFT code holds a lanthanide's 4f shell in the core, it uses pslibrary's PAW files with an added f projector. That projector was set by agreement with VASP, so a repeat in VASP isn't wholly independent.", "caveats": ["The learned potential treated Tm as Lu. DFT has Tm with its 4f shell in the core, so the edges leave out any 4f levels.", "By our own rule, a cell is partly crystallised if its cations' strongest Bragg peak is over half a perfect crystal's. Glassy ones have 0.15 to 0.4 of it, and some lie between.", "The hybrid's gaps of these glasses can miss those of real films by about 2 eV either way. Silica's is 9.9 eV against a measured 8.9 (Afanas'ev and Stesmans, 2000), and MgO's barriers on GaN are 2.3 eV for holes and 0.1 for electrons, against a measured 1.2 and 2.8 (Supardan and colleagues, 2019)."], "against_photoemission": "This very pair wasn't compared. In the check's SiO₂ on GaN, the barrier for holes is within 0.1 eV of the median of 2 series of measurements (whose values span 1.2 eV). This design may miss by another amount.", "quench_ps": 13.8, "partly_crystallised": false, "strongest_bragg_peak_of_the_cations": 0.182, "barriers_ev": {"electrons": 3.227, "holes": 1.733}, "r2scan_gap_at_one_k_point_ev": 2.409, "largest_force_left_ev_angstrom": 0.113, "structure_from_learned_potential": {"lattice_angstrom": [[9.567, 5.524, 0.0], [-9.567, 5.524, 0.0], [0.0, 0.0, 45.36]], "sites_fractional": [["Ga", 0.995, 0.4991, 0.619], ["Ga", 0.1703, 0.8347, 0.6196], ["Ga", 0.9977, 0.9966, 0.6155], ["Ga", 0.1596, 0.3259, 0.6181], ["Ga", 0.3261, 0.659, 0.6184], ["Ga", 0.3255, 0.1648, 0.6185], ["Ga", 0.4957, 0.4947, 0.6182], ["Ga", 0.6633, 0.8263, 0.6184], ["Ga", 0.4978, 0.9993, 0.6188], ["Ga", 0.6689, 0.3396, 0.6178], ["Ga", 0.8219, 0.6647, 0.6168], ["Ga", 0.8309, 0.1672, 0.6191], ["N", 0.1623, 0.6656, 0.6049], ["N", 0.3339, 0.002, 0.6051], ["N", 0.1628, 0.1624, 0.6025], ["N", 0.3274, 0.4923, 0.6045], ["N", 0.4934, 0.8297, 0.6051], ["N", 0.495, 0.3275, 0.6047], ["N", 0.6545, 0.6606, 0.6019], ["N", 0.8297, 0.9985, 0.6051], ["N", 0.6642, 0.1667, 0.6048], ["N", 0.8366, 0.5071, 0.6028], ["N", 0.0006, 0.8299, 0.6047], ["N", 0.995, 0.3323, 0.6048], ["Ga", 0.1658, 0.6665, 0.5617], ["Ga", 0.3337, 0.0005, 0.5616], ["Ga", 0.1669, 0.1666, 0.5603], ["Ga", 0.333, 0.499, 0.5615], ["Ga", 0.4988, 0.8327, 0.5617], ["Ga", 0.4994, 0.3326, 0.5615], ["Ga", 0.6649, 0.6659, 0.5602], ["Ga", 0.8324, 1.0, 0.5613], ["Ga", 0.6663, 0.1667, 0.5616], ["Ga", 0.8345, 0.5013, 0.5606], ["Ga", 0.0006, 0.8322, 0.5613], ["Ga", 0.9993, 0.3333, 0.5615], ["N", 0.0, 0.5, 0.5472], ["N", 0.1667, 0.8333, 0.5472], ["N", 0.0, 0.0, 0.5472], ["N", 0.1667, 0.3333, 0.5472], ["N", 0.3333, 0.6667, 0.5472], ["N", 0.3333, 0.1667, 0.5472], ["N", 0.5, 0.5, 0.5472], ["N", 0.6667, 0.8333, 0.5472], ["N", 0.5, 0.0, 0.5472], ["N", 0.6667, 0.3333, 0.5472], ["N", 0.8333, 0.6667, 0.5472], ["N", 0.8333, 0.1667, 0.5472], ["Ga", 0.0, 0.5, 0.504], ["Ga", 0.1667, 0.8333, 0.504], ["Ga", 0.0, 0.0, 0.504], ["Ga", 0.1667, 0.3333, 0.504], ["Ga", 0.3333, 0.6667, 0.504], ["Ga", 0.3333, 0.1667, 0.504], ["Ga", 0.5, 0.5, 0.504], ["Ga", 0.6667, 0.8333, 0.504], ["Ga", 0.5, 0.0, 0.504], ["Ga", 0.6667, 0.3333, 0.504], ["Ga", 0.8333, 0.6667, 0.504], ["Ga", 0.8333, 0.1667, 0.504], ["N", 0.1667, 0.6667, 0.4899], ["N", 0.3333, 1.0, 0.4899], ["N", 0.1667, 0.1667, 0.4899], ["N", 0.3333, 0.5, 0.4899], ["N", 0.5, 0.8333, 0.4899], ["N", 0.5, 0.3333, 0.4899], ["N", 0.6667, 0.6667, 0.4899], ["N", 0.8333, 1.0, 0.4899], ["N", 0.6667, 0.1667, 0.4899], ["N", 0.8333, 0.5, 0.4899], ["N", 0.0, 0.8333, 0.4899], ["N", 1.0, 0.3333, 0.4899], ["Ga", 0.1667, 0.6667, 0.4468], ["Ga", 0.3333, 1.0, 0.4468], ["Ga", 0.1667, 0.1667, 0.4468], ["Ga", 0.3333, 0.5, 0.4468], ["Ga", 0.5, 0.8333, 0.4468], ["Ga", 0.5, 0.3333, 0.4468], ["Ga", 0.6667, 0.6667, 0.4468], ["Ga", 0.8333, 1.0, 0.4468], ["Ga", 0.6667, 0.1667, 0.4468], ["Ga", 0.8333, 0.5, 0.4468], ["Ga", 0.0, 0.8333, 0.4468], ["Ga", 1.0, 0.3333, 0.4468], ["N", 0.0, 0.5, 0.4327], ["N", 0.1667, 0.8333, 0.4327], ["N", 0.0, 0.0, 0.4327], ["N", 0.1667, 0.3333, 0.4327], ["N", 0.3333, 0.6667, 0.4327], ["N", 0.3333, 0.1667, 0.4327], ["N", 0.5, 0.5, 0.4327], ["N", 0.6667, 0.8333, 0.4327], ["N", 0.5, 0.0, 0.4327], ["N", 0.6667, 0.3333, 0.4327], ["N", 0.8333, 0.6667, 0.4327], ["N", 0.8333, 0.1667, 0.4327], ["Ga", 0.0, 0.5, 0.3895], ["Ga", 0.1667, 0.8333, 0.3895], ["Ga", 0.0, 0.0, 0.3895], ["Ga", 0.1667, 0.3333, 0.3895], ["Ga", 0.3333, 0.6667, 0.3895], ["Ga", 0.3333, 0.1667, 0.3895], ["Ga", 0.5, 0.5, 0.3895], ["Ga", 0.6667, 0.8333, 0.3895], ["Ga", 0.5, 0.0, 0.3895], ["Ga", 0.6667, 0.3333, 0.3895], ["Ga", 0.8333, 0.6667, 0.3895], ["Ga", 0.8333, 0.1667, 0.3895], ["N", 0.1667, 0.6667, 0.3754], ["N", 0.3333, 1.0, 0.3754], ["N", 0.1667, 0.1667, 0.3754], ["N", 0.3333, 0.5, 0.3754], ["N", 0.5, 0.8333, 0.3754], ["N", 0.5, 0.3333, 0.3754], ["N", 0.6667, 0.6667, 0.3754], ["N", 0.8333, 1.0, 0.3754], ["N", 0.6667, 0.1667, 0.3754], ["N", 0.8333, 0.5, 0.3754], ["N", 0.0, 0.8333, 0.3754], ["N", 1.0, 0.3333, 0.3754], ["H", 0.3333, 1.0, 0.3529], ["H", 0.1667, 0.1667, 0.3529], ["H", 0.3333, 0.5, 0.3529], ["H", 0.5, 0.8333, 0.3529], ["H", 0.6667, 0.6667, 0.3529], ["H", 0.6667, 0.1667, 0.3529], ["H", 0.8333, 0.5, 0.3529], ["H", 0.0, 0.8333, 0.3529], ["H", 1.0, 0.3333, 0.3529], ["Ga", 0.0006, 0.5027, 0.004], ["Ga", 0.1735, 0.8372, 0.0021], ["Ga", 0.0029, 0.0196, 0.001], ["Ga", 0.1715, 0.3324, 0.9974], ["Ga", 0.3233, 0.6573, 0.0], ["Ga", 0.3343, 0.1634, 0.0013], ["Ga", 0.5074, 0.5087, 0.9996], ["Ga", 0.6682, 0.8388, 0.9977], ["Ga", 0.5041, 0.0098, 0.9968], ["Ga", 0.6708, 0.336, 0.998], ["Ga", 0.84, 0.678, 0.0025], ["Ga", 0.8306, 0.1702, 0.0026], ["N", 0.1657, 0.6685, 0.016], ["N", 0.3399, 0.0048, 0.0151], ["N", 0.1771, 0.1736, 0.0152], ["N", 0.3371, 0.4982, 0.0144], ["N", 0.4947, 0.8333, 0.0104], ["N", 0.5019, 0.3353, 0.0114], ["N", 0.6711, 0.675, 0.0141], ["N", 0.8306, 0.0021, 0.0153], ["N", 0.6659, 0.172, 0.0151], ["N", 0.8345, 0.5043, 0.0154], ["N", 0.0091, 0.8497, 0.0133], ["N", 0.0065, 0.337, 0.014], ["Ga", 0.1671, 0.667, 0.0583], ["Ga", 0.3354, 0.0013, 0.0576], ["Ga", 0.1684, 0.1681, 0.0577], ["Ga", 0.3334, 0.4989, 0.057], ["Ga", 0.4995, 0.834, 0.0555], ["Ga", 0.5008, 0.3339, 0.0562], ["Ga", 0.6668, 0.6682, 0.0571], ["Ga", 0.8324, 0.9994, 0.0576], ["Ga", 0.6659, 0.1673, 0.0573], ["Ga", 0.8326, 0.4996, 0.0578], ["Ga", 0.0018, 0.8363, 0.0571], ["Ga", 0.0018, 0.3334, 0.0573], ["N", 0.0, 0.5, 0.0714], ["N", 0.1667, 0.8333, 0.0714], ["N", 0.0, 0.0, 0.0714], ["N", 0.1667, 0.3333, 0.0714], ["N", 0.3333, 0.6667, 0.0714], ["N", 0.3333, 0.1667, 0.0714], ["N", 0.5, 0.5, 0.0714], ["N", 0.6667, 0.8333, 0.0714], ["N", 0.5, 0.0, 0.0714], ["N", 0.6667, 0.3333, 0.0714], ["N", 0.8333, 0.6667, 0.0714], ["N", 0.8333, 0.1667, 0.0714], ["Ga", 0.0, 0.5, 0.1145], ["Ga", 0.1667, 0.8333, 0.1145], ["Ga", 0.0, 0.0, 0.1145], ["Ga", 0.1667, 0.3333, 0.1145], ["Ga", 0.3333, 0.6667, 0.1145], ["Ga", 0.3333, 0.1667, 0.1145], ["Ga", 0.5, 0.5, 0.1145], ["Ga", 0.6667, 0.8333, 0.1145], ["Ga", 0.5, 0.0, 0.1145], ["Ga", 0.6667, 0.3333, 0.1145], ["Ga", 0.8333, 0.6667, 0.1145], ["Ga", 0.8333, 0.1667, 0.1145], ["N", 0.1667, 0.6667, 0.1286], ["N", 0.3333, 1.0, 0.1286], ["N", 0.1667, 0.1667, 0.1286], ["N", 0.3333, 0.5, 0.1286], ["N", 0.5, 0.8333, 0.1286], ["N", 0.5, 0.3333, 0.1286], ["N", 0.6667, 0.6667, 0.1286], ["N", 0.8333, 1.0, 0.1286], ["N", 0.6667, 0.1667, 0.1286], ["N", 0.8333, 0.5, 0.1286], ["N", 0.0, 0.8333, 0.1286], ["N", 1.0, 0.3333, 0.1286], ["Ga", 0.1667, 0.6667, 0.1718], ["Ga", 0.3333, 1.0, 0.1718], ["Ga", 0.1667, 0.1667, 0.1718], ["Ga", 0.3333, 0.5, 0.1718], ["Ga", 0.5, 0.8333, 0.1718], ["Ga", 0.5, 0.3333, 0.1718], ["Ga", 0.6667, 0.6667, 0.1718], ["Ga", 0.8333, 1.0, 0.1718], ["Ga", 0.6667, 0.1667, 0.1718], ["Ga", 0.8333, 0.5, 0.1718], ["Ga", 0.0, 0.8333, 0.1718], ["Ga", 1.0, 0.3333, 0.1718], ["N", 0.0, 0.5, 0.1859], ["N", 0.1667, 0.8333, 0.1859], ["N", 0.0, 0.0, 0.1859], ["N", 0.1667, 0.3333, 0.1859], ["N", 0.3333, 0.6667, 0.1859], ["N", 0.3333, 0.1667, 0.1859], ["N", 0.5, 0.5, 0.1859], ["N", 0.6667, 0.8333, 0.1859], ["N", 0.5, 0.0, 0.1859], ["N", 0.6667, 0.3333, 0.1859], ["N", 0.8333, 0.6667, 0.1859], ["N", 0.8333, 0.1667, 0.1859], ["Ga", 0.0, 0.5, 0.229], ["Ga", 0.1667, 0.8333, 0.229], ["Ga", 0.0, 0.0, 0.229], ["Ga", 0.1667, 0.3333, 0.229], ["Ga", 0.3333, 0.6667, 0.229], ["Ga", 0.3333, 0.1667, 0.229], ["Ga", 0.5, 0.5, 0.229], ["Ga", 0.6667, 0.8333, 0.229], ["Ga", 0.5, 0.0, 0.229], ["Ga", 0.6667, 0.3333, 0.229], ["Ga", 0.8333, 0.6667, 0.229], ["Ga", 0.8333, 0.1667, 0.229], ["N", 0.1667, 0.6667, 0.2431], ["N", 0.3333, 1.0, 0.2431], ["N", 0.1667, 0.1667, 0.2431], ["N", 0.3333, 0.5, 0.2431], ["N", 0.5, 0.8333, 0.2431], ["N", 0.5, 0.3333, 0.2431], ["N", 0.6667, 0.6667, 0.2431], ["N", 0.8333, 1.0, 0.2431], ["N", 0.6667, 0.1667, 0.2431], ["N", 0.8333, 0.5, 0.2431], ["N", 0.0, 0.8333, 0.2431], ["N", 1.0, 0.3333, 0.2431], ["H", 0.3333, 1.0, 0.2656], ["H", 0.1667, 0.1667, 0.2656], ["H", 0.3333, 0.5, 0.2656], ["H", 0.5, 0.8333, 0.2656], ["H", 0.6667, 0.6667, 0.2656], ["H", 0.6667, 0.1667, 0.2656], ["H", 0.8333, 0.5, 0.2656], ["H", 0.0, 0.8333, 0.2656], ["H", 1.0, 0.3333, 0.2656], ["O", 0.7108, 0.9055, 0.8001], ["O", 0.11, 0.2561, 0.6556], ["Si", 0.3087, 0.3047, 0.7674], ["O", 0.6061, 0.9872, 0.9175], ["O", 0.2275, 0.8656, 0.6596], ["Tm", 0.1062, 0.9879, 0.8695], ["Si", 0.5985, 0.8007, 0.7742], ["O", 0.8739, 0.0652, 0.9202], ["O", 0.455, 0.3966, 0.7861], ["O", 0.8979, 0.9323, 0.8498], ["Si", 0.847, 0.5376, 0.9501], ["O", 0.6376, 0.8604, 0.6577], ["O", 0.5159, 0.3699, 0.8471], ["O", 0.3263, 0.6687, 0.8641], ["Si", 0.6578, 0.0046, 0.6715], ["Tm", 0.8667, 0.3179, 0.8272], ["Si", 0.9719, 0.6038, 0.8429], ["Si", 0.2957, 0.4602, 0.7161], ["O", 0.0441, 0.3379, 0.9328], ["O", 0.9721, 0.7239, 0.6758], ["O", 0.0097, 0.9837, 0.6581], ["O", 0.2259, 0.5388, 0.9673], ["O", 0.8453, 0.3336, 0.7831], ["O", 0.5291, 0.0975, 0.9607], ["O", 0.4533, 0.0488, 0.7327], ["O", 0.8247, 0.4632, 0.8525], ["Si", 0.1716, 0.3311, 0.8456], ["O", 0.9773, 0.9134, 0.7887], ["Tm", 0.2814, 0.6413, 0.8194], ["O", 0.7832, 0.7423, 0.6502], ["O", 0.0065, 0.4766, 0.6608], ["O", 0.1477, 0.4323, 0.7021], ["Tm", 0.6112, 0.7241, 0.6999], ["O", 0.4711, 0.6891, 0.7945], ["Si", 0.4555, 0.1493, 0.7574], ["O", 0.7264, 0.4068, 0.654], ["O", 0.3784, 0.5492, 0.9113], ["O", 0.0313, 0.1456, 0.9689], ["O", 0.7574, 0.1934, 0.7318], ["O", 0.2911, 0.0123, 0.8404], ["O", 0.1552, 0.6672, 0.7001], ["Si", 0.1365, 0.1462, 0.6735], ["O", 0.1733, 0.1837, 0.8481], ["Tm", 0.6458, 0.4136, 0.8834], ["Si", 0.1295, 0.7891, 0.6887], ["Si", 0.2624, 0.5572, 0.8896], ["O", 0.0338, 0.281, 0.8255], ["O", 0.2588, 0.8058, 0.8028], ["O", 0.8197, 0.1911, 0.9632], ["O", 0.871, 0.0441, 0.7517], ["Tm", 0.0045, 0.9527, 0.7387], ["O", 0.183, 0.1251, 0.9053], ["O", 0.1627, 0.3977, 0.8768], ["Tm", 0.9419, 0.0636, 0.8096], ["Tm", 0.6856, 0.5444, 0.7534], ["O", 0.4066, 0.6224, 0.7134], ["O", 0.3471, 0.2021, 0.7474], ["O", 0.2778, 0.1481, 0.6596], ["O", 0.7068, 0.402, 0.9595], ["Si", 0.2857, 0.2108, 0.9307], ["O", 0.2469, 0.8393, 0.9653], ["O", 0.187, 0.1948, 0.7889], ["O", 0.6938, 0.8753, 0.9587], ["O", 0.5202, 0.0171, 0.6625], ["Si", 0.7648, 0.8034, 0.871], ["Tm", 0.808, 0.354, 0.6864], ["Si", 0.9788, 0.7251, 0.9016], ["Si", 0.6435, 0.9388, 0.8304], ["O", 0.377, 0.9981, 0.9146], ["O", 0.6105, 0.2922, 0.7613], ["O", 0.7917, 0.1537, 0.6613], ["O", 0.5185, 0.499, 0.6579], ["O", 0.7682, 0.0971, 0.8353], ["O", 0.5238, 0.5567, 0.96], ["O", 0.6781, 0.9677, 0.7053], ["Si", 0.3611, 0.9538, 0.8162], ["O", 0.6952, 0.6328, 0.8651], ["O", 0.1653, 0.5893, 0.9126], ["O", 0.047, 0.7042, 0.8716], ["O", 0.8655, 0.5681, 0.9142], ["O", 0.2654, 0.4031, 0.7498], ["O", 0.8756, 0.6833, 0.9632], ["Si", 0.8954, 0.7442, 0.7918], ["O", 0.6173, 0.2304, 0.9051], ["O", 0.6486, 0.7292, 0.7495], ["O", 0.5301, 0.2777, 0.6909], ["O", 0.8507, 0.8434, 0.7046], ["Si", 0.109, 0.4986, 0.9423], ["O", 0.4401, 0.346, 0.9179], ["Si", 0.9056, 0.8256, 0.6734], ["O", 0.9124, 0.8179, 0.8919], ["Si", 0.7135, 0.9331, 0.9256], ["O", 0.277, 0.3294, 0.9525], ["O", 0.1031, 0.1206, 0.7074], ["O", 0.8173, 0.4454, 0.7295], ["Si", 0.1571, 0.5486, 0.6791], ["O", 0.4178, 0.0891, 0.7921], ["O", 0.592, 0.9293, 0.7572], ["Si", 0.7323, 0.0358, 0.7386], ["Tm", 0.3783, 0.063, 0.6912], ["O", 0.9863, 0.5194, 0.9595], ["O", 0.287, 0.6108, 0.657], ["O", 0.6295, 0.8094, 0.85], ["Si", 0.7685, 0.3198, 0.7529], ["O", 0.2746, 0.0907, 0.955], ["O", 0.35, 0.3656, 0.6992], ["O", 0.7265, 0.6442, 0.7984], ["O", 0.1114, 0.8423, 0.92], ["Si", 0.5462, 0.0907, 0.9247], ["Si", 0.9403, 0.1818, 0.9455], ["Si", 0.4139, 0.4664, 0.9356], ["O", 0.4982, 0.9429, 0.8276], ["Si", 0.5078, 0.4104, 0.6874], ["O", 0.6966, 0.8199, 0.9018], ["Si", 0.2546, 0.937, 0.9387], ["Tm", 0.5498, 0.5687, 0.8275], ["O", 0.9026, 0.7033, 0.7577], ["Tm", 0.3538, 0.2218, 0.822], ["O", 0.0575, 0.5338, 0.8294], ["O", 0.6195, 0.5353, 0.7091], ["O", 0.1635, 0.9108, 0.712], ["O", 0.3109, 0.4485, 0.829], ["O", 0.966, 0.7082, 0.8191]]}, "structure_after_r2scan": {"lattice_angstrom": [[9.567, 5.524, 0.0], [-9.567, 5.524, 0.0], [0.0, 0.0, 45.36]], "sites_fractional": [["Ga", 0.9949, 0.4981, 0.619], ["Ga", 0.1702, 0.8327, 0.6192], ["Ga", 0.9965, 0.9942, 0.6157], ["Ga", 0.1571, 0.3227, 0.6183], ["Ga", 0.3273, 0.6581, 0.6186], ["Ga", 0.3238, 0.1624, 0.619], ["Ga", 0.4955, 0.4935, 0.6187], ["Ga", 0.6619, 0.8234, 0.618], ["Ga", 0.4979, 0.997, 0.6186], ["Ga", 0.6693, 0.3327, 0.6198], ["Ga", 0.8223, 0.665, 0.616], ["Ga", 0.8298, 0.1637, 0.6195], ["N", 0.1632, 0.664, 0.6048], ["N", 0.3339, 0.0008, 0.6051], ["N", 0.1616, 0.1604, 0.6025], ["N", 0.3262, 0.4899, 0.6049], ["N", 0.4931, 0.8278, 0.6048], ["N", 0.4969, 0.3258, 0.6059], ["N", 0.6531, 0.6585, 0.6016], ["N", 0.8289, 0.9956, 0.6049], ["N", 0.6641, 0.1625, 0.6045], ["N", 0.8328, 0.5036, 0.604], ["N", 0.0009, 0.8288, 0.6043], ["N", 0.9931, 0.3299, 0.6048], ["Ga", 0.1662, 0.6664, 0.5617], ["Ga", 0.3339, 0.0006, 0.5617], ["Ga", 0.1668, 0.1665, 0.5604], ["Ga", 0.3328, 0.4987, 0.5618], ["Ga", 0.4987, 0.8326, 0.5617], ["Ga", 0.5, 0.3324, 0.5622], ["Ga", 0.6644, 0.6657, 0.56], ["Ga", 0.8323, 0.9998, 0.5615], ["Ga", 0.6664, 0.1663, 0.5617], ["Ga", 0.8337, 0.5005, 0.5613], ["Ga", 0.0009, 0.8324, 0.5612], ["Ga", 0.9989, 0.3328, 0.5617], ["N", 0.0, 0.5, 0.5472], ["N", 0.1667, 0.8333, 0.5472], ["N", 0.0, 0.0, 0.5472], ["N", 0.1667, 0.3333, 0.5472], ["N", 0.3333, 0.6667, 0.5472], ["N", 0.3333, 0.1667, 0.5472], ["N", 0.5, 0.5, 0.5472], ["N", 0.6667, 0.8333, 0.5472], ["N", 0.5, 0.0, 0.5472], ["N", 0.6667, 0.3333, 0.5472], ["N", 0.8333, 0.6667, 0.5472], ["N", 0.8333, 0.1667, 0.5472], ["Ga", 0.0, 0.5, 0.504], ["Ga", 0.1667, 0.8333, 0.504], ["Ga", 0.0, 0.0, 0.504], ["Ga", 0.1667, 0.3333, 0.504], ["Ga", 0.3333, 0.6667, 0.504], ["Ga", 0.3333, 0.1667, 0.504], ["Ga", 0.5, 0.5, 0.504], ["Ga", 0.6667, 0.8333, 0.504], ["Ga", 0.5, 0.0, 0.504], ["Ga", 0.6667, 0.3333, 0.504], ["Ga", 0.8333, 0.6667, 0.504], ["Ga", 0.8333, 0.1667, 0.504], ["N", 0.1667, 0.6667, 0.4899], ["N", 0.3333, 1.0, 0.4899], ["N", 0.1667, 0.1667, 0.4899], ["N", 0.3333, 0.5, 0.4899], ["N", 0.5, 0.8333, 0.4899], ["N", 0.5, 0.3333, 0.4899], ["N", 0.6667, 0.6667, 0.4899], ["N", 0.8333, 1.0, 0.4899], ["N", 0.6667, 0.1667, 0.4899], ["N", 0.8333, 0.5, 0.4899], ["N", 0.0, 0.8333, 0.4899], ["N", 1.0, 0.3333, 0.4899], ["Ga", 0.1667, 0.6667, 0.4468], ["Ga", 0.3333, 1.0, 0.4468], ["Ga", 0.1667, 0.1667, 0.4468], ["Ga", 0.3333, 0.5, 0.4468], ["Ga", 0.5, 0.8333, 0.4468], ["Ga", 0.5, 0.3333, 0.4468], ["Ga", 0.6667, 0.6667, 0.4468], ["Ga", 0.8333, 1.0, 0.4468], ["Ga", 0.6667, 0.1667, 0.4468], ["Ga", 0.8333, 0.5, 0.4468], ["Ga", 0.0, 0.8333, 0.4468], ["Ga", 1.0, 0.3333, 0.4468], ["N", 0.0, 0.5, 0.4327], ["N", 0.1667, 0.8333, 0.4327], ["N", 0.0, 0.0, 0.4327], ["N", 0.1667, 0.3333, 0.4327], ["N", 0.3333, 0.6667, 0.4327], ["N", 0.3333, 0.1667, 0.4327], ["N", 0.5, 0.5, 0.4327], ["N", 0.6667, 0.8333, 0.4327], ["N", 0.5, 0.0, 0.4327], ["N", 0.6667, 0.3333, 0.4327], ["N", 0.8333, 0.6667, 0.4327], ["N", 0.8333, 0.1667, 0.4327], ["Ga", 0.0, 0.5, 0.3895], ["Ga", 0.1667, 0.8333, 0.3895], ["Ga", 0.0, 0.0, 0.3895], ["Ga", 0.1667, 0.3333, 0.3895], ["Ga", 0.3333, 0.6667, 0.3895], ["Ga", 0.3333, 0.1667, 0.3895], ["Ga", 0.5, 0.5, 0.3895], ["Ga", 0.6667, 0.8333, 0.3895], ["Ga", 0.5, 0.0, 0.3895], ["Ga", 0.6667, 0.3333, 0.3895], ["Ga", 0.8333, 0.6667, 0.3895], ["Ga", 0.8333, 0.1667, 0.3895], ["N", 0.1667, 0.6667, 0.3754], ["N", 0.3333, 1.0, 0.3754], ["N", 0.1667, 0.1667, 0.3754], ["N", 0.3333, 0.5, 0.3754], ["N", 0.5, 0.8333, 0.3754], ["N", 0.5, 0.3333, 0.3754], ["N", 0.6667, 0.6667, 0.3754], ["N", 0.8333, 1.0, 0.3754], ["N", 0.6667, 0.1667, 0.3754], ["N", 0.8333, 0.5, 0.3754], ["N", 0.0, 0.8333, 0.3754], ["N", 1.0, 0.3333, 0.3754], ["H", 0.3333, 1.0, 0.3529], ["H", 0.1667, 0.1667, 0.3529], ["H", 0.3333, 0.5, 0.3529], ["H", 0.5, 0.8333, 0.3529], ["H", 0.6667, 0.6667, 0.3529], ["H", 0.6667, 0.1667, 0.3529], ["H", 0.8333, 0.5, 0.3529], ["H", 0.0, 0.8333, 0.3529], ["H", 1.0, 0.3333, 0.3529], ["Ga", 0.0014, 0.5016, 0.0038], ["Ga", 0.1749, 0.8369, 0.0021], ["Ga", 0.0025, 0.017, 0.9999], ["Ga", 0.1795, 0.3414, 0.9983], ["Ga", 0.3248, 0.6589, 0.9999], ["Ga", 0.333, 0.1626, 0.0012], ["Ga", 0.5099, 0.5091, 0.0], ["Ga", 0.67, 0.8394, 0.9975], ["Ga", 0.505, 0.0104, 0.997], ["Ga", 0.6703, 0.3348, 0.9982], ["Ga", 0.8418, 0.6774, 0.0022], ["Ga", 0.832, 0.1691, 0.0025], ["N", 0.1662, 0.6677, 0.0159], ["N", 0.3402, 0.0048, 0.0152], ["N", 0.1755, 0.175, 0.0146], ["N", 0.3424, 0.5032, 0.0151], ["N", 0.4963, 0.8342, 0.0104], ["N", 0.5019, 0.3346, 0.0117], ["N", 0.6738, 0.6757, 0.014], ["N", 0.832, 0.0017, 0.0153], ["N", 0.6679, 0.1722, 0.0152], ["N", 0.8355, 0.5036, 0.0154], ["N", 0.0104, 0.849, 0.0132], ["N", 0.0087, 0.3365, 0.0137], ["Ga", 0.1671, 0.6669, 0.0583], ["Ga", 0.3354, 0.0013, 0.0576], ["Ga", 0.1679, 0.1681, 0.0573], ["Ga", 0.3341, 0.4998, 0.0574], ["Ga", 0.4998, 0.8341, 0.0555], ["Ga", 0.5006, 0.3336, 0.0563], ["Ga", 0.6673, 0.6685, 0.057], ["Ga", 0.8326, 0.9993, 0.0575], ["Ga", 0.6661, 0.1674, 0.0573], ["Ga", 0.8327, 0.4997, 0.0578], ["Ga", 0.0018, 0.8364, 0.0569], ["Ga", 0.0017, 0.3331, 0.0572], ["N", 0.0, 0.5, 0.0714], ["N", 0.1667, 0.8333, 0.0714], ["N", 0.0, 0.0, 0.0714], ["N", 0.1667, 0.3333, 0.0714], ["N", 0.3333, 0.6667, 0.0714], ["N", 0.3333, 0.1667, 0.0714], ["N", 0.5, 0.5, 0.0714], ["N", 0.6667, 0.8333, 0.0714], ["N", 0.5, 0.0, 0.0714], ["N", 0.6667, 0.3333, 0.0714], ["N", 0.8333, 0.6667, 0.0714], ["N", 0.8333, 0.1667, 0.0714], ["Ga", 0.0, 0.5, 0.1145], ["Ga", 0.1667, 0.8333, 0.1145], ["Ga", 0.0, 0.0, 0.1145], ["Ga", 0.1667, 0.3333, 0.1145], ["Ga", 0.3333, 0.6667, 0.1145], ["Ga", 0.3333, 0.1667, 0.1145], ["Ga", 0.5, 0.5, 0.1145], ["Ga", 0.6667, 0.8333, 0.1145], ["Ga", 0.5, 0.0, 0.1145], ["Ga", 0.6667, 0.3333, 0.1145], ["Ga", 0.8333, 0.6667, 0.1145], ["Ga", 0.8333, 0.1667, 0.1145], ["N", 0.1667, 0.6667, 0.1286], ["N", 0.3333, 1.0, 0.1286], ["N", 0.1667, 0.1667, 0.1286], ["N", 0.3333, 0.5, 0.1286], ["N", 0.5, 0.8333, 0.1286], ["N", 0.5, 0.3333, 0.1286], ["N", 0.6667, 0.6667, 0.1286], ["N", 0.8333, 1.0, 0.1286], ["N", 0.6667, 0.1667, 0.1286], ["N", 0.8333, 0.5, 0.1286], ["N", 0.0, 0.8333, 0.1286], ["N", 1.0, 0.3333, 0.1286], ["Ga", 0.1667, 0.6667, 0.1718], ["Ga", 0.3333, 1.0, 0.1718], ["Ga", 0.1667, 0.1667, 0.1718], ["Ga", 0.3333, 0.5, 0.1718], ["Ga", 0.5, 0.8333, 0.1718], ["Ga", 0.5, 0.3333, 0.1718], ["Ga", 0.6667, 0.6667, 0.1718], ["Ga", 0.8333, 1.0, 0.1718], ["Ga", 0.6667, 0.1667, 0.1718], ["Ga", 0.8333, 0.5, 0.1718], ["Ga", 0.0, 0.8333, 0.1718], ["Ga", 1.0, 0.3333, 0.1718], ["N", 0.0, 0.5, 0.1859], ["N", 0.1667, 0.8333, 0.1859], ["N", 0.0, 0.0, 0.1859], ["N", 0.1667, 0.3333, 0.1859], ["N", 0.3333, 0.6667, 0.1859], ["N", 0.3333, 0.1667, 0.1859], ["N", 0.5, 0.5, 0.1859], ["N", 0.6667, 0.8333, 0.1859], ["N", 0.5, 0.0, 0.1859], ["N", 0.6667, 0.3333, 0.1859], ["N", 0.8333, 0.6667, 0.1859], ["N", 0.8333, 0.1667, 0.1859], ["Ga", 0.0, 0.5, 0.229], ["Ga", 0.1667, 0.8333, 0.229], ["Ga", 0.0, 0.0, 0.229], ["Ga", 0.1667, 0.3333, 0.229], ["Ga", 0.3333, 0.6667, 0.229], ["Ga", 0.3333, 0.1667, 0.229], ["Ga", 0.5, 0.5, 0.229], ["Ga", 0.6667, 0.8333, 0.229], ["Ga", 0.5, 0.0, 0.229], ["Ga", 0.6667, 0.3333, 0.229], ["Ga", 0.8333, 0.6667, 0.229], ["Ga", 0.8333, 0.1667, 0.229], ["N", 0.1667, 0.6667, 0.2431], ["N", 0.3333, 1.0, 0.2431], ["N", 0.1667, 0.1667, 0.2431], ["N", 0.3333, 0.5, 0.2431], ["N", 0.5, 0.8333, 0.2431], ["N", 0.5, 0.3333, 0.2431], ["N", 0.6667, 0.6667, 0.2431], ["N", 0.8333, 1.0, 0.2431], ["N", 0.6667, 0.1667, 0.2431], ["N", 0.8333, 0.5, 0.2431], ["N", 0.0, 0.8333, 0.2431], ["N", 1.0, 0.3333, 0.2431], ["H", 0.3333, 1.0, 0.2656], ["H", 0.1667, 0.1667, 0.2656], ["H", 0.3333, 0.5, 0.2656], ["H", 0.5, 0.8333, 0.2656], ["H", 0.6667, 0.6667, 0.2656], ["H", 0.6667, 0.1667, 0.2656], ["H", 0.8333, 0.5, 0.2656], ["H", 0.0, 0.8333, 0.2656], ["H", 1.0, 0.3333, 0.2656], ["O", 0.7134, 0.9007, 0.8001], ["O", 0.1036, 0.2506, 0.6555], ["Si", 0.3043, 0.2958, 0.7676], ["O", 0.5941, 0.9747, 0.9187], ["O", 0.2261, 0.8615, 0.6591], ["Tm", 0.1086, 0.979, 0.8708], ["Si", 0.5979, 0.7951, 0.7747], ["O", 0.8622, 0.0617, 0.9178], ["O", 0.4531, 0.3923, 0.7852], ["O", 0.9003, 0.9198, 0.8506], ["Si", 0.8474, 0.5316, 0.95], ["O", 0.6345, 0.8504, 0.6576], ["O", 0.5204, 0.3659, 0.8471], ["O", 0.3255, 0.6591, 0.8644], ["Si", 0.6568, 0.9953, 0.6714], ["Tm", 0.8665, 0.3089, 0.8286], ["Si", 0.9699, 0.5977, 0.8429], ["Si", 0.283, 0.4507, 0.7169], ["O", 0.0451, 0.3273, 0.9338], ["O", 0.9709, 0.7194, 0.6758], ["O", 0.002, 0.9766, 0.6581], ["O", 0.2227, 0.5309, 0.9681], ["O", 0.8352, 0.3178, 0.7841], ["O", 0.528, 0.0969, 0.9611], ["O", 0.4508, 0.0427, 0.7321], ["O", 0.8238, 0.4579, 0.853], ["Si", 0.1723, 0.3219, 0.8464], ["O", 0.9767, 0.9047, 0.7889], ["Tm", 0.2776, 0.6286, 0.8193], ["O", 0.7806, 0.7325, 0.6499], ["O", 0.0268, 0.4908, 0.6596], ["O", 0.1388, 0.4318, 0.7019], ["Tm", 0.6008, 0.7133, 0.7001], ["O", 0.4729, 0.6842, 0.7957], ["Si", 0.4513, 0.1409, 0.7571], ["O", 0.7405, 0.3615, 0.656], ["O", 0.3745, 0.5404, 0.9124], ["O", 0.0223, 0.1148, 0.9651], ["O", 0.7568, 0.1846, 0.732], ["O", 0.297, 0.0086, 0.8411], ["O", 0.1631, 0.6732, 0.7008], ["Si", 0.1288, 0.1393, 0.6735], ["O", 0.1725, 0.1739, 0.849], ["Tm", 0.6484, 0.4103, 0.8832], ["Si", 0.1283, 0.788, 0.6884], ["Si", 0.2609, 0.5485, 0.89], ["O", 0.0374, 0.2766, 0.8258], ["O", 0.2629, 0.7996, 0.8044], ["O", 0.8207, 0.1818, 0.9631], ["O", 0.8646, 0.0312, 0.7507], ["Tm", 0.9981, 0.9424, 0.7384], ["O", 0.1733, 0.1167, 0.907], ["O", 0.1617, 0.3883, 0.8775], ["Tm", 0.9469, 0.0562, 0.8109], ["Tm", 0.6774, 0.5331, 0.7538], ["O", 0.3947, 0.6128, 0.7152], ["O", 0.3424, 0.1939, 0.7474], ["O", 0.2674, 0.1381, 0.6593], ["O", 0.7063, 0.398, 0.9595], ["Si", 0.2756, 0.202, 0.9324], ["O", 0.2479, 0.8353, 0.9654], ["O", 0.1864, 0.1878, 0.79], ["O", 0.6958, 0.8703, 0.9584], ["O", 0.5223, 0.0117, 0.6617], ["Si", 0.7654, 0.7965, 0.8721], ["Tm", 0.85, 0.3471, 0.6885], ["Si", 0.9763, 0.7203, 0.9021], ["Si", 0.6473, 0.9324, 0.8307], ["O", 0.3758, 0.9997, 0.9149], ["O", 0.6068, 0.2844, 0.7604], ["O", 0.7983, 0.138, 0.6617], ["O", 0.5173, 0.5003, 0.6585], ["O", 0.7758, 0.0876, 0.8368], ["O", 0.5227, 0.5505, 0.9604], ["O", 0.6667, 0.9563, 0.7056], ["Si", 0.3658, 0.9494, 0.8168], ["O", 0.6978, 0.6263, 0.8663], ["O", 0.1613, 0.5785, 0.9128], ["O", 0.0408, 0.7052, 0.8709], ["O", 0.8671, 0.5611, 0.9141], ["O", 0.2507, 0.3867, 0.75], ["O", 0.8775, 0.6781, 0.9629], ["Si", 0.8937, 0.7355, 0.791], ["O", 0.6207, 0.2266, 0.9056], ["O", 0.6428, 0.7215, 0.7496], ["O", 0.5118, 0.2705, 0.6878], ["O", 0.8417, 0.832, 0.7043], ["Si", 0.1066, 0.4878, 0.9425], ["O", 0.4307, 0.3346, 0.9193], ["Si", 0.9002, 0.8177, 0.6733], ["O", 0.9079, 0.8135, 0.8949], ["Si", 0.7069, 0.9258, 0.9252], ["O", 0.2735, 0.3235, 0.9549], ["O", 0.0922, 0.1134, 0.7072], ["O", 0.8216, 0.4367, 0.73], ["Si", 0.1724, 0.5606, 0.6793], ["O", 0.4162, 0.0813, 0.7918], ["O", 0.5878, 0.9229, 0.7582], ["Si", 0.726, 0.0249, 0.7386], ["Tm", 0.378, 0.0575, 0.6902], ["O", 0.9845, 0.5107, 0.9595], ["O", 0.3059, 0.6235, 0.6582], ["O", 0.6321, 0.8008, 0.8498], ["Si", 0.7654, 0.3103, 0.7531], ["O", 0.2698, 0.0831, 0.9562], ["O", 0.3333, 0.3584, 0.698], ["O", 0.7257, 0.6374, 0.7986], ["O", 0.1136, 0.8361, 0.9197], ["Si", 0.5449, 0.0875, 0.9252], ["Si", 0.9371, 0.1677, 0.9447], ["Si", 0.41, 0.4579, 0.9367], ["O", 0.5069, 0.9453, 0.8278], ["Si", 0.4929, 0.4031, 0.6875], ["O", 0.6882, 0.8108, 0.9018], ["Si", 0.2539, 0.9333, 0.939], ["Tm", 0.552, 0.5664, 0.8282], ["O", 0.8964, 0.6964, 0.7567], ["Tm", 0.3557, 0.2171, 0.8224], ["O", 0.0567, 0.5257, 0.8313], ["O", 0.6005, 0.5214, 0.7107], ["O", 0.1606, 0.9105, 0.7112], ["O", 0.3137, 0.4375, 0.8303], ["O", 0.9656, 0.6941, 0.8171]]}, "definitions": "The barrier for holes is the channel's valence edge less the insulator's, and that for electrons is the insulator's conduction edge less the channel's. By our own rule, the glass's valence edge passes over one filled level for every 20 anions, which in oxides usually puts it 0.2 to 0.7 eV under the highest, and with nitrogen can put it further. Its conduction edge passes over up to as many empty levels that are spread over fewer than ten atoms.", "run_times": ["r²SCAN and HSE06 on the channel's crystal in our DFT code (4 atoms): 11 s on 16 vCPUs (Intel Xeon).", "melt, quench and vibrations of the glass with PET-MAD, 6 runs (114 atoms): 1,681 to 2,098 s each on 4 vCPUs (AMD EPYC, Intel Xeon).", "r²SCAN relaxation of the glass in our DFT code, 6 runs (114 atoms): 259 to 914 s each on 16 vCPUs (AMD EPYC, Intel Xeon).", "levels of the glass in our DFT code, once with HSE06 and twice with dielectric-dependent PBE0, 6 runs (114 atoms): 216 to 539 s each on 16 vCPUs (AMD EPYC, Intel Xeon).", "melt and quench of the insulator on the channel with PET-MAD, 10 runs (291 atoms): 1,097 to 1,828 s each on 16 vCPUs (AMD EPYC, Intel Xeon).", "r²SCAN relaxation of the stack in our DFT code, 10 runs (381 atoms): 463 to 1,417 s each on 16 vCPUs (AMD EPYC, Intel Xeon)."]}